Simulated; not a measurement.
{"film": "amorphous In–Zn oxide (In:Zn = 1:3)", "defect": "one N in place of an O", "method": "Plane-wave PAW DFT in our DFT code, at the one k-point (¼, ¼, ¼) and at the film's own fixed lattice. r²SCAN found the structures, with the middle of a smooth cutoff at 330 eV in the searches and then at 540 eV. HSE06, DD-PBE0 and HISS are single points at those structures, at 510 eV. DD-PBE0 has 1/ε∞ = 0.252 of exact exchange, by the film's calculated ε∞, and HISS is a double range-separated hybrid. An even number of electrons was relaxed without spin, and then tested for a lower magnetic state in r²SCAN, but not in the hybrids. \"HSE06, relaxed\" is no single point, but has each structure converged again in HSE06. At each charge DFT relaxed starting structures about the site. Where a first round of those gave a form of the wanted sort, with an even number of electrons, a learned potential proposed more. The lowest form of that sort was taken, which needn't be the lowest in the cell. Where hops were searched, it then settled, step by step, into any lower minimum that it reaches with its charge kept, either over less than 0.2 eV or, if that minimum is no hop away, by a way no higher than its lowest hop. The film wasn't annealed about it. At −1 it's the ion N³⁻ at the chosen O's site, or within 2.5 Å of it. At 0 that N has one hole, and at +1 it's bonded to a neighbouring O, wherever the two then lie. A lone N with two holes, or one that is bonded to several O, wasn't searched. A single hole counts as trapped if two atoms have at least 0.45 of its spin in r²SCAN, by Hirshfeld's moments. r²SCAN tends to spread a hole, and to distort the film too little about it. It may find none where a hybrid would, and the hybrids' single points may bind one too weakly. That, or a missed form, would make the correlation energy U too low. A formation energy has the Fermi level at the same method's conduction edge, counts N from ½N₂ and O from ½O₂ at rest, and has Kumagai and Oba's correction for a charge's images. A level (q/q′) is the Fermi level at which those charges' lowest forms tie. Unless they say otherwise, levels are counted from the same method's conduction edge in the perfect cell, with its atoms at rest, so a positive one is in the band. The valence edge is that cell's highest filled level, and a level under it means that the holes would rather be in the band. Two charges' forms may lie at different places, and what is calculated from both then includes the energy of that move. A site that has no such form, as one that traps nothing, has no value. Two sites that lead to one form count once. Each quantity is over the sites that have it in all the methods shown, if there are at least four, and a method that lacks over a fifth of its sites isn't shown. Any groups are by the metals about the defect's anion, or for a level or a filling about the O that was taken out.", "film's_making": "The film is modelled by 7 cubic, periodic and stoichiometric cells of 153 atoms, with no surface and no hydrogen of their own. A learned potential cooled each from a melt, at 30 K/ps from 1,900 to 700 K, at no pressure. Most compositions were cooled more slowly, but those like this one then tend to crystallise. 3 more of this film's cells were dropped for beginning to crystallise. r²SCAN relaxed the cells to zero pressure, though a cube keeps a shear stress of about 1 GPa, and aged them: it put a vacancy (neutral, and +2) or a proton at each O, or a hydride beside each metal atom, relaxed, undid that and relaxed again, and kept any form that was over 0.04 eV lower with no O–O or metal–metal bond. A wider search can still find lower ones. A sputtered or ALD film isn't made so, and its structure may differ.", "known_errors": {"levels": "At 30 sites of ten such defects in three compositions, r²SCAN's search was repeated with up to twice the starts and other random shakes. Of their 55 forms, 51 kept their energy within 0.05 eV. The other four differed by 0.3 to 0.5 eV (20 to 35% of r²SCAN's mean gap), two each way, so a search can miss a lower form. In cells four times as large, relaxed again in r²SCAN at the lower cutoff and with no new search, 55 formation energies moved by 0.13 eV, and 39 levels by 0.12 (root mean squares; both about 9% of that gap). Those of charged added O, of two holes and of two trapped electrons moved by up to 0.5. At the same structures, 16 r²SCAN levels differed in VASP by 0.04 eV, and 47 formation energies by 0.08 (root mean squares; 3 and 6% of that gap). From each method's conduction edge, 27 two-electron levels of added O, and of N, F or Cl in an O's place, lay on average 0.60 eV higher in r²SCAN than in the RPA with G₀W₀'s edge, and 0.42 higher in HSE06 (20 and 14% of G₀W₀'s gap). DD-PBE0's and HISS's differed from the RPA's by 2 and 4% of it (root mean squares)."}, "lab_check": {"levels": "No energy or level of this defect in an amorphous film was compared with a measurement, so those and their trends with composition are unchecked. In crystals, the enthalpies of making Zn₃N₂, GaN and InN from their metals' oxides and N₂, with O₂ given off, were compared with measured ones, at 298 K and with r²SCAN's harmonic modes. HSE06's were 8% too low (0.39 eV for each N; a root mean square), which misses our bar of 0.2 eV, DD-PBE0's 8%, r²SCAN's 6% and HISS's 3%. HSE06's changes between metals were off by 22% of the measured changes, within our bar of 50%. In crystalline ZnO, the (0/−1) level's depth under the conduction edge was compared with a measured optical threshold. HSE06's was 45% too shallow (0.95 eV), which misses our bar of 0.3 eV, r²SCAN's 72%, DD-PBE0's 30% and HISS's 27%, though a threshold can overstate a level's depth. There HSE06 puts most of the neutral form's hole on N, as is observed. The level's change between oxides is unchecked. HSE06's gap of amorphous InGaZnO₄ is 21% under measured ones, and DD-PBE0's and HISS's are 8 to 9% over."}, "density_g/cm³": 6.03, "sites": "14 in 7 cells, each an O that was chosen at random, apart from its cell's others", "mean_gap_eV": {"r²SCAN": 0.94, "HSE06": 2.06, "DD-PBE0": 2.76, "HISS": 2.94, "HSE06, relaxed": 2.1}, "sites_with_a_form_from_r²SCAN's_search,_by_charge": {"+1": 14, "0": 14, "−1": 14}, "sites_with_both_even_charges,_by_the_stablest_at_the_conduction_edge": {"r²SCAN": {"−1": 12, "+1": 1, "0": 1}, "HSE06": {"−1": 13, "+1": 1}, "DD-PBE0": {"−1": 14}, "HISS": {"−1": 14}, "HSE06, relaxed": {"−1": 13, "+1": 1}}, "the level (+1/−1) from the conduction edge, in eV": {"sites": 14, "mean": {"r²SCAN": -0.44, "HSE06": -0.63, "DD-PBE0": -0.94, "HISS": -1.05, "HSE06, relaxed": -0.65}, "standard_deviation": {"r²SCAN": 0.34, "HSE06": 0.32, "DD-PBE0": 0.32, "HISS": 0.33, "HSE06, relaxed": 0.32}, "least": {"r²SCAN": -0.96, "HSE06": -1.15, "DD-PBE0": -1.47, "HISS": -1.56, "HSE06, relaxed": -1.17}, "most": {"r²SCAN": 0.32, "HSE06": 0.08, "DD-PBE0": -0.23, "HISS": -0.34, "HSE06, relaxed": 0.06}}, "the level (+1/0) from the conduction edge, in eV": {"sites": 14, "mean": {"r²SCAN": -0.56, "HSE06": -0.54, "DD-PBE0": -0.85, "HISS": -1.03, "HSE06, relaxed": -0.56}, "standard_deviation": {"r²SCAN": 0.45, "HSE06": 0.41, "DD-PBE0": 0.41, "HISS": 0.42, "HSE06, relaxed": 0.42}, "least": {"r²SCAN": -1.19, "HSE06": -1.13, "DD-PBE0": -1.45, "HISS": -1.63, "HSE06, relaxed": -1.15}, "most": {"r²SCAN": 0.55, "HSE06": 0.46, "DD-PBE0": 0.14, "HISS": -0.08, "HSE06, relaxed": 0.44}}, "the level (0/−1) from the conduction edge, in eV": {"sites": 14, "mean": {"r²SCAN": -0.32, "HSE06": -0.72, "DD-PBE0": -1.03, "HISS": -1.06, "HSE06, relaxed": -0.73}, "standard_deviation": {"r²SCAN": 0.25, "HSE06": 0.29, "DD-PBE0": 0.29, "HISS": 0.33, "HSE06, relaxed": 0.28}, "least": {"r²SCAN": -0.75, "HSE06": -1.17, "DD-PBE0": -1.48, "HISS": -1.5, "HSE06, relaxed": -1.19}, "most": {"r²SCAN": 0.08, "HSE06": -0.3, "DD-PBE0": -0.6, "HISS": -0.55, "HSE06, relaxed": -0.32}}, "the level (+1/−1) over the valence edge, in eV": {"sites": 14, "mean": {"r²SCAN": 0.5, "HSE06": 1.43, "DD-PBE0": 1.82, "HISS": 1.9, "HSE06, relaxed": 1.46}, "standard_deviation": {"r²SCAN": 0.34, "HSE06": 0.34, "DD-PBE0": 0.34, "HISS": 0.33, "HSE06, relaxed": 0.33}, "least": {"r²SCAN": -0.01, "HSE06": 0.94, "DD-PBE0": 1.33, "HISS": 1.45, "HSE06, relaxed": 0.97}, "most": {"r²SCAN": 1.33, "HSE06": 2.21, "DD-PBE0": 2.61, "HISS": 2.68, "HSE06, relaxed": 2.23}}, "the level (+1/0) over the valence edge, in eV": {"sites": 14, "mean": {"r²SCAN": 0.38, "HSE06": 1.52, "DD-PBE0": 1.91, "HISS": 1.91, "HSE06, relaxed": 1.54}, "standard_deviation": {"r²SCAN": 0.46, "HSE06": 0.43, "DD-PBE0": 0.43, "HISS": 0.43, "HSE06, relaxed": 0.43}, "least": {"r²SCAN": -0.18, "HSE06": 1.01, "DD-PBE0": 1.4, "HISS": 1.39, "HSE06, relaxed": 1.03}, "most": {"r²SCAN": 1.56, "HSE06": 2.6, "DD-PBE0": 2.99, "HISS": 2.94, "HSE06, relaxed": 2.62}}, "the level (0/−1) over the valence edge, in eV": {"sites": 14, "mean": {"r²SCAN": 0.62, "HSE06": 1.34, "DD-PBE0": 1.74, "HISS": 1.88, "HSE06, relaxed": 1.37}, "standard_deviation": {"r²SCAN": 0.26, "HSE06": 0.29, "DD-PBE0": 0.3, "HISS": 0.34, "HSE06, relaxed": 0.29}, "least": {"r²SCAN": 0.16, "HSE06": 0.85, "DD-PBE0": 1.24, "HISS": 1.39, "HSE06, relaxed": 0.89}, "most": {"r²SCAN": 1.09, "HSE06": 1.82, "DD-PBE0": 2.23, "HISS": 2.41, "HSE06, relaxed": 1.85}}, "the correlation energy U, which is the second electron's level less the first's, in eV": {"sites": 14, "mean": {"r²SCAN": 0.24, "HSE06": -0.18, "DD-PBE0": -0.18, "HISS": -0.03, "HSE06, relaxed": -0.17}, "standard_deviation": {"r²SCAN": 0.3, "HSE06": 0.3, "DD-PBE0": 0.3, "HISS": 0.39, "HSE06, relaxed": 0.3}, "least": {"r²SCAN": -0.47, "HSE06": -0.78, "DD-PBE0": -0.76, "HISS": -0.58, "HSE06, relaxed": -0.77}, "most": {"r²SCAN": 0.78, "HSE06": 0.27, "DD-PBE0": 0.28, "HISS": 0.64, "HSE06, relaxed": 0.32}}, "the formation energy at charge +1, in eV": {"sites": 14, "mean": {"r²SCAN": 5.07, "HSE06": 5.24, "DD-PBE0": 5.57, "HISS": 5.89, "HSE06, relaxed": 5.25}, "standard_deviation": {"r²SCAN": 0.54, "HSE06": 0.53, "DD-PBE0": 0.53, "HISS": 0.52, "HSE06, relaxed": 0.53}, "least": {"r²SCAN": 3.68, "HSE06": 3.9, "DD-PBE0": 4.22, "HISS": 4.52, "HSE06, relaxed": 3.9}, "most": {"r²SCAN": 5.86, "HSE06": 5.98, "DD-PBE0": 6.31, "HISS": 6.63, "HSE06, relaxed": 5.99}}, "the formation energy at charge 0, in eV": {"sites": 14, "mean": {"r²SCAN": 4.51, "HSE06": 4.7, "DD-PBE0": 4.71, "HISS": 4.86, "HSE06, relaxed": 4.68}, "standard_deviation": {"r²SCAN": 0.15, "HSE06": 0.17, "DD-PBE0": 0.18, "HISS": 0.22, "HSE06, relaxed": 0.17}, "least": {"r²SCAN": 4.21, "HSE06": 4.36, "DD-PBE0": 4.36, "HISS": 4.45, "HSE06, relaxed": 4.34}, "most": {"r²SCAN": 4.69, "HSE06": 4.88, "DD-PBE0": 4.89, "HISS": 5.21, "HSE06, relaxed": 4.87}}, "the formation energy at charge −1, in eV": {"sites": 14, "mean": {"r²SCAN": 4.18, "HSE06": 3.98, "DD-PBE0": 3.68, "HISS": 3.8, "HSE06, relaxed": 3.95}, "standard_deviation": {"r²SCAN": 0.24, "HSE06": 0.24, "DD-PBE0": 0.24, "HISS": 0.27, "HSE06, relaxed": 0.24}, "least": {"r²SCAN": 3.85, "HSE06": 3.66, "DD-PBE0": 3.36, "HISS": 3.42, "HSE06, relaxed": 3.63}, "most": {"r²SCAN": 4.56, "HSE06": 4.41, "DD-PBE0": 4.11, "HISS": 4.31, "HSE06, relaxed": 4.38}}, "the energy of filling the same site's vacancy from ½N₂, from charge 0 to −1, with electrons at the conduction edge, in eV": {"sites": 11, "mean": {"r²SCAN": 0.6, "HSE06": 0.58, "DD-PBE0": 0.26, "HISS": -0.08, "HSE06, relaxed": 0.56}, "standard_deviation": {"r²SCAN": 0.61, "HSE06": 0.58, "DD-PBE0": 0.58, "HISS": 0.57, "HSE06, relaxed": 0.58}, "least": {"r²SCAN": -0.31, "HSE06": -0.35, "DD-PBE0": -0.67, "HISS": -1.0, "HSE06, relaxed": -0.38}, "most": {"r²SCAN": 1.6, "HSE06": 1.46, "DD-PBE0": 1.14, "HISS": 0.78, "HSE06, relaxed": 1.43}, "note": "Those that have it needn't be typical."}, "the energy of filling the same site's vacancy from ½N₂, from charge +2 to −1, with electrons at the conduction edge, in eV": {"sites": 11, "mean": {"r²SCAN": 1.42, "HSE06": 0.98, "DD-PBE0": 0.04, "HISS": -0.3, "HSE06, relaxed": 0.92}, "standard_deviation": {"r²SCAN": 0.78, "HSE06": 0.76, "DD-PBE0": 0.77, "HISS": 0.8, "HSE06, relaxed": 0.77}, "least": {"r²SCAN": 0.44, "HSE06": 0.01, "DD-PBE0": -0.93, "HISS": -1.48, "HSE06, relaxed": -0.06}, "most": {"r²SCAN": 2.56, "HSE06": 1.96, "DD-PBE0": 1.03, "HISS": 0.7, "HSE06, relaxed": 1.92}, "note": "Those that have it needn't be typical."}}